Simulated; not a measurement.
{"series": "TaI5*, on the clean faces of conductors", "what_changes": "the face", "about": "These values are gathered from the members' own records, and the series may have further members that aren't given here. A pair of members is compared in the methods that have both. The methods disagree on it if two put it in opposite orders, each by more than any stated margin, and it's otherwise too close to tell if one is within that margin. Signs are counted likewise. A percentage is null where the mean size is within the margin. Agreement between methods doesn't show that they're right.", "quantities": [{"quantity": "the energy of TaI5(g) → TaI5*, in eV", "methods_and_checks": ["Plane-wave PAW DFT. rev-vdW-DF2 made the structures and vibrations, from starts that learned potentials proposed, and r²SCAN+rVV10, optB88-vdW and RPBE are single points on those structures. optB88-vdW is close kin to rev-vdW-DF2, so their agreement shows little, and RPBE has no dispersion, so it binds large fragments too weakly. A star marks what is adsorbed. Each fragment is alone in its cell on a clean face, where a film that grows is crowded and rough. Energies are electronic, with no zero-point energy unless they say so. Against 9 binding energies of H, O and small molecules on Ru, Rh and Ir, derived from measurements, the mean absolute error was 0.33 eV (29% of the mean size) in rev-vdW-DF2, 0.49 (43%) in r²SCAN+rVV10, 0.33 (29%) in optB88-vdW and 0.29 (25%) in RPBE. In rev-vdW-DF2, all of them were too strong. RPBE's error is mostly that of NH₃ and two alkanes, which it binds too weakly or not at all. In rev-vdW-DF2, 7 differences between them of over 0.2 eV (0.61 on average) were 25% off, and 100% had the right sign. So rev-vdW-DF2 missed our pass mark (0.2 eV and 25%, with differences under 50% off and 85% right in sign). Trends between faces are barely tested. No measured case had a halogen, a precursor or a large ligand, or was on Mo or a compound. In all 26 whole reactions that were checked against tabulated enthalpies (of metal halides, carbonyls and RuO₄), all four methods put the way from the gaseous precursor to the film too far uphill, by a mean 1.6 to 1.9 eV a molecule (47% to 57% of the mean size). Their spread doesn't show this error, and how it's shared among the steps is unknown."], "members": [{"member": "Al₃Ta(110)", "note": "In DFT 1 of its 5 starts didn't stay whole, and the lowest of those became TaI4* + I*, so this minimum may be a high and short-lived one, whose energy is no guide to how strongly the face binds it.", "rev-vdW-DF2": -2.69, "r²SCAN+rVV10": -2.89, "optB88-vdW": -2.66, "RPBE": -1.1}, {"member": "TaSi₂(10-12)", "note": "In DFT 1 of its 5 starts didn't stay whole, and the lowest of those became TaI4* + I*, so this minimum may be a high and short-lived one, whose energy is no guide to how strongly the face binds it.", "rev-vdW-DF2": -2.84, "r²SCAN+rVV10": -2.9, "optB88-vdW": -2.61, "RPBE": -0.81}], "agreement": {"margin": 0.05, "all methods but RPBE": {"on_each_member's_sign": {"agree": 2, "disagree": 0}, "on_each_pair's_order": {"agree": 0, "disagree": 0, "too_close_to_tell": 1}}, "all methods": {"on_each_member's_sign": {"agree": 2, "disagree": 0}, "on_each_pair's_order": {"agree": 0, "disagree": 1}}, "r²SCAN+rVV10 against rev-vdW-DF2": {"on_each_member's_sign": {"agree": 2, "disagree": 0}, "on_each_pair's_order": {"agree": 0, "disagree": 0, "too_close_to_tell": 1}, "mean_difference": -0.13, "mean_absolute_difference_as_percent_of_the_mean_size": 4.7, "mean_absolute_difference_in_changes_between_members_as_percent_of_their_mean_size": 93.3}, "optB88-vdW against rev-vdW-DF2": {"on_each_member's_sign": {"agree": 2, "disagree": 0}, "on_each_pair's_order": {"agree": 0, "disagree": 0, "too_close_to_tell": 1}, "mean_difference": 0.13, "mean_absolute_difference_as_percent_of_the_mean_size": 4.7, "mean_absolute_difference_in_changes_between_members_as_percent_of_their_mean_size": 133.3}, "RPBE against rev-vdW-DF2": {"on_each_member's_sign": {"agree": 2, "disagree": 0}, "on_each_pair's_order": {"agree": 0, "disagree": 1}, "mean_difference": 1.81, "mean_absolute_difference_as_percent_of_the_mean_size": 65.5, "mean_absolute_difference_in_changes_between_members_as_percent_of_their_mean_size": 293.3}}}]}